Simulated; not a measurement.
{"formula": "Ba3CaO4", "space_group": "Amm2", "property": "electronic permittivity and Born charges", "method": {"name": "HSE06 perturbation theory, with the ions held, on the structure from r²SCAN", "program": "dft", "known_error": "In our tests of HSE06 on 19 crystals without moments, the electronic permittivity was typically 2% from the measured one, and at worst 35% too low."}, "notes": ["The indices and the reflectance, at normal incidence, hold well below the gap and above the vibrations, and the polarisability is by Clausius and Mossotti's relation. A single permittivity is a mean over directions, and the single index and the reflectance follow from the mean electronic permittivity. The principal indices are listed lowest first, and the birefringence is their spread.", "Tensors have x along a and y in the plane of a and b, and a Born tensor is that of the atom at its site's listed position, with a row for each direction of the field. An element's sites are numbered in the structure's order.", "The remaining notes are on the crystal's structure and ground state.", "The gap in r²SCAN is typically 20 to 30% too narrow, by our tests."], "caution": "Some of these results are doubtful; see the notes after them.", "structure": {"cell": {"a": 5.317, "b": 7.775, "c": 7.768}, "sites": [["Ba", "2a", 0, 0, 0], ["Ba", "4e", 0.5, 0.2499, 0.246], ["Ca", "2a", 0, 0, 0.4725], ["O", "2b", 0.5, 0, 0.5049], ["O", "2b", 0.5, 0, 0.9955], ["O", "4d", 0, 0.2205, 0.2879]], "relaxed_in": "r²SCAN", "starting_structure": "a calculated one from the Open Quantum Materials Database"}, "values": {"electronic_permittivity": 3.58, "refractive_index": 1.89, "principal_refractive_indices": [1.881, 1.896, 1.899], "birefringence": 0.018, "reflectance_below_the_gap": 0.095, "electronic_polarisability_Å3_per_formula_unit": 17.7, "electronic_permittivity_tensor": [[3.59, 0, 0], [0, 3.61, 0], [0, 0, 3.54]], "born_charges_e": [{"site": "Ba1", "mean": 2.65, "tensor": [[2.91, 0, 0], [0, 2.57, 0], [0, 0, 2.47]]}, {"site": "Ba2", "mean": 2.63, "tensor": [[2.63, 0, 0], [0, 2.62, 0.01], [0, 0.02, 2.64]]}, {"site": "Ca", "mean": 2.27, "tensor": [[2.25, 0, 0], [0, 2.46, 0], [0, 0, 2.1]]}, {"site": "O1", "mean": -2.5, "tensor": [[-2.11, 0, 0], [0, -2.67, 0], [0, 0, -2.71]]}, {"site": "O2", "mean": -2.69, "tensor": [[-2.85, 0, 0], [0, -2.61, 0], [0, 0, -2.61]]}, {"site": "O3", "mean": -2.49, "tensor": [[-2.73, 0, 0], [0, -2.5, -0.15], [0, -0.2, -2.26]]}]}, "ground_state": {"method": "r²SCAN", "program": "dft", "energy_above_hull_meV_per_atom": 103, "magnetic_order": "none"}, "notes_on_the_results": {"notes": ["The structure's stability wasn't tested in HSE06. In r²SCAN a vibration at Γ is imaginary, at 156i cm⁻¹."]}, "run_times": {"this_property": ["HSE06 single point (8 atoms, 32 k-points): 10 s on 16 vCPUs (AMD EPYC).", "HSE06 DFPT permittivity and Born charges with their ground state (8 atoms, 32 k-points, 32-point k-mesh for the field's response in a reduced basis, 384-point k-mesh for the sum of the electric susceptibility, 3×3×3 k-mesh for the exact exchange in that response): 18 min on 16 vCPUs (AMD EPYC).", "Together these used 4.9 vCPU-hours."]}}